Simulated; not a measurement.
{"formula": "La4BBr5", "space_group": "C2/m", "property": "relaxed structure and formation energy", "method": {"name": "r²SCAN+rVV10", "program": "dft"}, "notes": ["A learned potential took the relaxation's first steps, and DFT finished it. No distortion of lower symmetry was looked for, except any that an order of spins or orbitals brings, so the crystal may be unstable against one.", "The hull is built from a list of measured and predicted phases of these elements, in the same method. Most of those were relaxed by a learned potential and then loosely by DFT, which in a few left the potential's cell as it was.", "The states at the Fermi level are averaged over about 0.1 eV.", "A label such as La1 counts that element's sites, in the structure's order.", "Our list of phases has no other structure of this formula, so none was compared."], "values": {"formation_energy_eV_per_atom": -1.665, "energy_above_hull_meV_per_atom": 25, "cohesive_energy_eV_per_atom": 4.73, "band_gap_eV": 0.0, "states_at_fermi_level_per_eV_per_atom": 0.49, "unenhanced_sommerfeld_coefficient_mJ_per_K2_per_mol_of_atoms": 1.17, "density_g_per_cm3": 5.05, "volume_Å3_per_atom": 31.75, "magnetic_order": "none", "dimensions_of_bonding": 3, "is_polar": false, "nearest_neighbours_Å": {"La–B": 2.69, "La–Br": 3.03}, "neighbours": {"La1": "1 B at 2.69 Å, 5 Br (2 at 3.03, 2 at 3.10 and 1 at 3.25 Å) and 4 La (2 at 3.86 and 2 at 3.89 Å) [LaBBr₅ octahedron, angles 81 to 97°]", "La2": "2 B at 2.79 Å (97° apart), 4 Br (1 at 3.07, 1 at 3.11 and 2 at 3.17 Å) and 5 La (1 at 3.70, 2 at 3.86 and 2 at 3.89 Å) [LaB₂Br₄ octahedron, angles 82 to 97°]", "B": "6 La (2 at 2.69 and 4 at 2.79 Å)", "Br1": "4 La at 3.17 Å", "Br2": "4 La (2 at 3.10, 1 at 3.11 and 1 at 3.25 Å)", "Br3": "3 La (2 at 3.03 and 1 at 3.07 Å)"}, "lowest_mixture_of_other_formulas": [{"formula": "LaBr", "space_group": "P6_3/mmc", "share_of_atoms": 0.5, "formation_energy_eV_per_atom": -1.605, "structure_is_by_analogy": true}, {"formula": "La4B4Br5", "space_group": "C2/m", "share_of_atoms": 0.325, "formation_energy_eV_per_atom": -1.539, "structure_is_from": "the Materials Project"}, {"formula": "La2Br5", "space_group": "P2_1/m", "share_of_atoms": 0.175, "formation_energy_eV_per_atom": -2.213, "structure_is_from": "the Materials Project"}], "energy_above_that_mixture_meV_per_atom": 25}, "structure": {"cell": {"a": 18.627, "b": 4.163, "c": 8.479, "beta": 105.07}, "sites": [["La", "4i", 0.1497, 0, 0.0846], ["La", "4i", 0.5015, 0, 0.2192], ["B", "2a", 0, 0, 0], ["Br", "2c", 0, 0, 0.5], ["Br", "4i", 0.33, 0, 0.1715], ["Br", "4i", 0.3287, 0, 0.6468]], "relaxed_in": "r²SCAN+rVV10", "before_relaxation": {"source": "a calculated one from the Open Quantum Materials Database", "space_group": "C2/m", "cell": {"a": 18.892, "b": 4.186, "c": 8.61, "beta": 103.38}, "sites": [["La", "4i", 0.1468, 0, 0.082], ["La", "4i", 0.4983, 0, 0.2149], ["B", "2a", 0, 0, 0], ["Br", "2c", 0, 0, 0.5], ["Br", "4i", 0.3287, 0, 0.1659], ["Br", "4i", 0.3356, 0, 0.6562]]}}, "notes_on_the_results": {"notes": ["Through its 5 Br, La1 shares edges with 4 La, and corners with 5 La (La–Br–La 78 to 175°). Through its 4 Br, La2 shares an edge with 1 La, and corners with 9 La (La–Br–La 78 to 180°). That count leaves out B.", "The formation energy is relative to double hcp La, α-rhombohedral B and solid Br₂.", "No lower state came from starting with parallel or opposed spins. The first, coarse run had moments, which died in the relaxation."], "on_the_method": {"known_error": "On compounds with a large volume per atom in our tests, it missed measured formation enthalpies by 0.06 eV per atom and volumes by 1.7% on average. Its competing phases and elements may have used any of our builds. Put on one zero, their energies agreed within 0.13 meV per atom in nine of ten, but about one magnetic run in fifty ended in another state."}}, "run_times": {"relaxation_and_ground_state": ["The learned potential PET-MAD, first guess at the structure, which DFT may not use (10 atoms): 12 s on 4 vCPUs (Intel Xeon).", "r²SCAN+rVV10 single point, 3 runs (10 atoms): from 16 s (80 k-points, light settings) to 27 s (36 k-points, spin-polarised) on 4 vCPUs (Intel Xeon), summing to 64 s.", "r²SCAN+rVV10 single point, 9 runs: from 11 s to 46 s (both of those: 10 atoms, 80 k-points, spin-polarised, light settings) on 16 vCPUs (Intel Xeon), summing to 3.9 min.", "r²SCAN+rVV10 relaxation, 2 runs (10 atoms, 135 k-points, spin-polarised, 6 steps): 40 to 49 s each on 16 vCPUs (Intel Xeon).", "r²SCAN+rVV10 single point with band energies (10 atoms, 160 k-points, bands at 225 k-points): 36 s on 16 vCPUs (Intel Xeon).", "Together these used 1.7 vCPU-hours."]}}